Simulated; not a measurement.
{"formula": "Sc5SbAs4", "space_group": "I4/m", "property": "relaxed structure and formation energy", "method": {"name": "r²SCAN", "program": "dft", "known_error": "On compounds other than oxides and halides in our tests, it missed measured formation enthalpies by 0.06 eV per atom and volumes by 1.6% on average. Its competing phases and elements may have used any of our builds. Put on one zero, their energies agreed within 0.13 meV per atom in nine of ten, but about one magnetic run in fifty ended in another state."}, "notes": ["A learned potential took the relaxation's first steps, and DFT finished it. No distortion of lower symmetry was looked for, except any that an order of spins or orbitals brings, so the crystal may be unstable against one.", "The values with spin–orbit coupling rest on a further run, with no atom moved. All the others leave it out.", "The hull is built from a list of measured and predicted phases of these elements, in the same method. Most of those were relaxed by a learned potential and then loosely by DFT, which in a few left the potential's cell as it was.", "In our tests the cohesive energies of 22 transition metals missed by 0.4 eV per atom on average, and a compound carries its elements' errors in proportion.", "The states at the Fermi level are averaged over about 0.1 eV.", "A label such as Sc1 counts that element's sites, in the structure's order.", "Our list of phases has no other structure of this formula, so none was compared."], "structure": {"cell": {"a": 8.78, "c": 5.577}, "sites": [["Sc", "2a", 0, 0, 0], ["Sc", "8h", 0.1886, 0.3965, 0], ["Sb", "2b", 0, 0, 0.5], ["As", "8h", 0.1032, 0.7004, 0]], "relaxed_in": "r²SCAN", "before_relaxation": {"source": "a calculated one from the Alexandria database", "space_group": "I4/m", "cell": {"a": 8.8, "c": 5.586}, "sites": [["Sc", "2a", 0, 0, 0], ["Sc", "8h", 0.188, 0.3968, 0], ["Sb", "2b", 0, 0, 0.5], ["As", "8h", 0.1037, 0.7007, 0]]}}, "values": {"formation_energy_eV_per_atom": -1.47, "energy_above_hull_meV_per_atom": 28, "cohesive_energy_eV_per_atom": 4.89, "band_gap_eV": 0.0, "states_at_fermi_level_per_eV_per_atom": 0.12, "unenhanced_sommerfeld_coefficient_mJ_per_K2_per_mol_of_atoms": 0.28, "density_g_per_cm3": 4.99, "volume_Å3_per_atom": 21.49, "magnetic_order": "none", "formation_energy_with_spin_orbit_eV_per_atom": -1.472, "band_gap_with_spin_orbit_eV": 0.0, "states_at_fermi_level_with_spin_orbit_per_eV_per_atom": 0.12, "dimensions_of_bonding": 3, "is_polar": false, "nearest_neighbours_Å": {"Sc–As": 2.7, "Sc–Sb": 2.79}, "neighbours": {"Sc1": "4 As at 2.78 Å and 2 Sb at 2.79 Å", "Sc2": "5 As at 2.70 to 2.79 Å and 1 Sb at 2.88 Å", "Sb": "6 Sc (2 at 2.79 and 4 at 2.88 Å) [octahedron]", "As": "6 Sc at 2.70 to 2.79 Å"}, "shortest_distances_of_other_pairs_Å": {"Sc–Sc": 3.78}, "lowest_mixture_of_other_formulas": [{"formula": "ScAs", "space_group": "Fm-3m", "share_of_atoms": 0.8, "formation_energy_eV_per_atom": -1.593, "structure_is_from": "the Materials Project"}, {"formula": "ScSb", "space_group": "Fm-3m", "share_of_atoms": 0.2, "formation_energy_eV_per_atom": -1.121, "structure_is_from": "the Materials Project"}], "energy_above_that_mixture_meV_per_atom": 28}, "notes_on_the_results": {"notes": ["Through its 4 As, Sc1 shares edges with 4 Sc, and corners with 12 Sc (Sc–As–Sc 92 to 177°). Through its 5 As, Sc2 shares edges with 8 Sc, and corners with 9 Sc (Sc–As–Sc 92 to 178°). That count leaves out Sb.", "The formation energy is relative to hcp Sc (ferromagnetic in r²SCAN, unlike the real metal; the moments lower that metal by about 40 meV per Sc atom), rhombohedral Sb and black As (not its usual form).", "No lower state came from starting with parallel spins.", "Its electrons could fill whole bands, but these overlap the next by at least 1.20 eV."]}, "run_times": {"relaxation_and_ground_state": ["The learned potential PET-MAD, first guess at the structure, which DFT may not use (10 atoms): 14 s on 4 vCPUs (AMD EPYC).", "r²SCAN single point, 5 runs (10 atoms): from 10 s (160 k-points, light settings) to 18 s (384 k-points) on 4 vCPUs (AMD EPYC), summing to 69 s.", "r²SCAN relaxation (10 atoms, 180 k-points, 3 steps): 8 s on 16 vCPUs (AMD EPYC).", "r²SCAN single point with band energies (10 atoms, 256 k-points, bands at 191 k-points): 10 s on 16 vCPUs (AMD EPYC).", "r²SCAN single point with density of states (10 atoms, 6×6×6 k-mesh, 12×12×12 k-mesh for the density of states): 13 s on 16 vCPUs (AMD EPYC).", "r²SCAN+SOC single point with density of states (10 atoms, 6×6×6 k-mesh, 12×12×12 k-mesh for the density of states): 50 s on 16 vCPUs (AMD EPYC).", "Together these used 27 vCPU-minutes."]}}